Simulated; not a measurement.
{"formula": "CuSnSeF", "space_group": "P4/nmm", "property": "refractive index and optical absorption", "method": {"name": "r²SCAN by independent particles, moved to HSE06's gap, without excitons, local fields, phonons or spin–orbit coupling", "program": "dft", "known_error": "In our tests on 54 crystals with direct gaps over 1.2 eV, it missed the refractive index measured below the gap by 3% on average, while Abbe numbers were about a quarter too high, and absorption near the edge was often only half the measured."}, "notes": ["The onsets share the error of HSE06's gap. In our tests on 80 compounds of Cu or Ag, HSE06 missed the measured gap by 0.35 eV on average, and was usually too narrow.", "The remaining notes are on the crystal's structure and ground state.", "r²SCAN puts Cu's and Ag's filled d levels too high, so such a compound's gap is typically 0.6 to 1.1 eV too narrow, and can close."], "caution": "Some of these results are doubtful; see the notes after them.", "structure": {"origin_choice": 2, "cell": {"a": 3.959, "c": 9.03}, "sites": [["Cu", "2a", 0.75, 0.25, 0], ["Sn", "2c", 0.25, 0.25, 0.3337], ["Se", "2c", 0.25, 0.25, 0.8288], ["F", "2b", 0.75, 0.25, 0.5]], "relaxed_in": "r²SCAN", "starting_structure": "a calculated one from the Open Quantum Materials Database"}, "values": {"refractive_index_at_long_wavelengths": 3.18, "electronic_permittivity": 10.1, "refractive_index_at_589_nm": 4.37, "refractive_index_at_589_nm_by_polarisation": {"across c": 4.82, "along c": 3.3}, "birefringence_at_long_wavelengths": 0.459, "birefringence_at_589_nm": 1.519, "abbe_number": null, "onset_of_direct_absorption_at_1_per_μm_eV": 2.06, "onset_above_band_gap_eV": 0.79, "onset_of_direct_absorption_at_10_per_μm_eV": 2.17, "direct_absorption_at_589_nm_per_μm": 2.5, "efficiency_of_an_ideal_solar_cell_0.5_μm_thick_by_direct_absorption_percent": 11.8}, "ground_state": {"method": "r²SCAN", "program": "dft", "energy_above_hull_meV_per_atom": 111, "magnetic_order": "none"}, "notes_on_the_results": {"notes": ["Every transition is moved up by 0.59 eV, which makes the least direct gap 1.99 eV, as in HSE06. The band gap in HSE06 is 1.26 eV, and without phonons nothing is absorbed between the two.", "The transition across r²SCAN's least direct gap, at Z, is forbidden or nearly so: its Kane energy 2|p|²/m is under 0.01 eV. The first transition at that point whose mean Kane energy is 1 eV or more lies 2.41 eV higher.", "Some polarisation reaches 1 per μm at 2.05 eV, and at 2.18 eV all of them do, a spread of 0.13 eV. By axis, it is first reached at 2.05 eV across c and 2.18 eV along c.", "Up to 9 eV, the mean ε₂, smoothed by 0.1 eV, has peaks of 12 at 2.5 eV, 14 at 4.2 eV and 10 at 6.4 eV.", "Light of 589 nm lies above the direct gap, so the index there is the real part of a complex one, which we haven't tested and which can change fast with the wavelength. The mean index doesn't rise from 656 nm to 486, where it is 3.81 and 3.73, so it has no Abbe number.", "Sunlight (AM1.5G) offers 37.0 mA/cm² above the band gap of 1.26 eV, of which a film 500 nm thick on a mirror, with no reflection at its front, absorbs 13.6 by direct transitions. With only the radiative loss of a perfect absorber with that gap, a film's efficiency would be 11.8%. With so indirect a gap a real film also absorbs with a phonon's help, as silicon does, and could be far more efficient.", "Spin–orbit coupling, which is left out, narrows the least direct gap by 0.09 eV, and may move the onsets by as much."]}, "run_times": {"this_property": ["HSE06 single point with band energies (8 atoms, 147 k-points, bands at 7 k-points): 20 s on 16 vCPUs (AMD EPYC).", "HSE06 single point (8 atoms, 147 k-points): 30 s on 16 vCPUs (AMD EPYC).", "r²SCAN single point with independent-particle optics, 2 runs (8 atoms, 256 k-points): 17 s (1 k-point for the optics, 12 empty bands) and 2.2 min (29 empty bands, k·p interpolation between the k-points) on 4 vCPUs (AMD EPYC).", "Together these used 23 vCPU-minutes."]}}